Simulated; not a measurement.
{"formula": "SrMn(SeO4)2", "space_group": "R-3", "property": "effective masses", "method": {"name": "r²SCAN+U without spin–orbit coupling or phonons, as the bare bands' conductivity masses, averaged over each edge's carriers at 300 K", "program": "The DFT code and BoltzTraP2 26.3.1"}, "notes": ["A carrier's mass is the harmonic mean over directions.", "The distance to the next band is the least at one k-point, among the states within 0.1 eV of the edge.", "A density-of-states mass is that of one band with both spins which would hold as many carriers.", "The moments are held in their order, which a real crystal may have lost at 300 K. Another order, even of nearly the same energy, can halve or double a heavy mass.", "These masses can depend strongly on the U, and with the same U two codes differed by a quarter in one of our tests. Real carriers in such a crystal may hop as small polarons, which are left out.", "Coordinates of k are in the reciprocal axes of the conventional cell.", "The remaining notes are on the crystal's structure and ground state.", "In our tests on oxides of divalent Mn or Ni, the gap in r²SCAN with a U was mostly too narrow, by up to 1.8 eV.", "r²SCAN+U can choose the wrong magnetic order, or give one to a crystal that really has none."], "caution": "Some of these results are doubtful; see the notes after them.", "structure": {"cell": {"a": 5.021, "c": 21.846}, "sites": [["Sr", "3a", 0, 0, 0], ["Mn", "3b", 0, 0, 0.5], ["Se", "6c", 0, 0, 0.2483], ["O", "6c", 0, 0, 0.3237], ["O", "18f", 0.009, 0.3188, 0.7735]], "relaxed_in": "r²SCAN+U (U = 1.7 eV on Mn)", "starting_structure": "a calculated one from the Alexandria database"}, "values": {"electron_mass_mₑ": 0.5, "electron_masses_by_direction_mₑ": {"in the ab plane": 0.47, "along c": 0.56}, "electron_density_of_states_mass_mₑ": 0.31, "effective_density_of_conduction_states_at_300_K_per_cm3": 4.3e+18, "conduction_bottom_at": "Γ", "distance_to_the_next_conduction_band_of_its_spin_eV": 1.4, "distance_to_the_conduction_bottom_of_the_other_spin_eV": 0.23, "hole_mass_mₑ": 6.5, "hole_masses_by_direction_mₑ": {"in the ab plane": 4.8, "along c": 24}, "hole_density_of_states_mass_mₑ": 7.4, "effective_density_of_valence_states_at_300_K_per_cm3": 5e+20, "valence_top_at": "zone-boundary point k = (0.5, 0, 0.5)", "distance_to_the_next_valence_band_of_its_spin_eV": 0.02, "distance_to_the_valence_top_of_the_other_spin_eV": 1.54}, "ground_state": {"method": "r²SCAN+U", "program": "dft", "energy_above_hull_meV_per_atom": 81, "magnetic_order": "ferromagnetic", "kind_of_order_is_decided_in_this_method": false}, "notes_on_the_results": {"notes": ["The remaining notes are on the crystal's structure and ground state.", "The magnetic order is undecided, since the lowest states are too close to rank with confidence.", "The gap depends on the order: in r²SCAN+U and on the same k-points, another state, with opposed spins and no net moment, has a gap that is 0.12 eV wider."], "on_the_method": {"known_error": "We have no test on magnets or on bands as narrow as its holes', whose masses depend strongly on the functional and the U, and whose real carriers often hop as small polarons."}}, "run_times": {"this_property": ["r²SCAN+U single point with band energies, 5 runs (12 atoms, 256 k-points, spin-polarised): from 9 s (bands at 106 k-points) to 21 s (bands at 320 k-points) on 16 vCPUs (AMD EPYC), summing to 79 s.", "BoltzTraP2, band interpolation and Boltzmann transport (12 atoms, 4 bands, 414 irreducible k-points): 6 s on 4 vCPUs (Intel Xeon).", "Together these used 21 vCPU-minutes."]}}